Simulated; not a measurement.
{"formula": "Sr2AcReO6", "space_group": "P-1", "property": "band gap", "method": {"name": "HSE06, without phonons or spin–orbit coupling", "program": "dft", "known_error": "In our one test on a magnet of a 4d or 5d metal HSE06's gap was about 2 eV wider than the measured one, and in 44 magnetic insulators of 3d metals it missed by 0.7 eV on average."}, "notes": ["Whether the gap is direct is judged in the zone of the magnetic cell, which is twice as large as the crystal's primitive cell and folds its bands.", "Spin–orbit coupling, which is left out, may change this gap.", "The remaining notes are on the crystal's structure and ground state.", "The magnetic orders were compared without spin–orbit coupling, which is strong on Re, and can change which is lowest.", "r²SCAN can choose the wrong magnetic order, or give one to a crystal that really has none."], "caution": "Some of these results are doubtful; see the notes after them.", "structure": {"cell": {"a": 5.859, "b": 5.903, "c": 6.001, "alpha": 62.04, "beta": 62.69, "gamma": 63.01}, "sites": [["Sr", "2i", 0.2696, 0.257, 0.274], ["Ac", "1a", 0, 0, 0], ["Re", "1h", 0.5, 0.5, 0.5], ["O", "2i", 0.1788, 0.3812, 0.6835], ["O", "2i", 0.2918, 0.8139, 0.6396], ["O", "2i", 0.3812, 0.7167, 0.1844]], "relaxed_in": "r²SCAN", "starting_structure": "a guess, made by putting other elements into a structure that a learned potential had relaxed, and scaling its cell"}, "values": {"band_gap_eV": 1.24, "gap_type": "indirect", "least_direct_gap_eV": 1.33, "band_gap_with_spin_orbit_eV": null}, "ground_state": {"method": "r²SCAN", "program": "dft", "energy_above_hull_meV_per_atom": 133, "band_gap_eV": 0.12, "band_gap_with_spin_orbit_eV": 0.12, "magnetic_order": "antiferromagnetic"}, "notes_on_the_results": {"notes": ["HSE06 can hold up moments and open a false gap in a compound of a 4d or 5d metal that is really a metal, as many ruthenates and molybdates are.", "HSE06 with spin–orbit coupling isn't set up here for magnets. The change that the coupling makes in r²SCAN would leave a gap of 1.25 eV, but what it does to this partly filled shell there needn't hold in HSE06.", "The remaining notes are on the crystal's structure and ground state.", "The crystal's relaxation began in space group C2/m with 10 atoms in the primitive cell, and didn't keep that symmetry."]}, "run_times": {"this_property": ["HSE06 single point with band energies (20 atoms, 24 k-points, bands at 5 k-points, spin-polarised): 86 s on 32 vCPUs (Intel Xeon)."]}}